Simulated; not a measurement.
{"property": "structure and energy of a dislocation's core", "host": "CdTe", "host_structure": "zinc-blende", "dislocation": "Lomer edge dislocation", "burgers_vector": "1/2⟨110⟩, 4.64 Å long", "line": "⟨110⟩", "glide_plane": "{001}", "form": "another bonding, which relaxed from the start '6/8 ring' (rings as seen along the line)", "series": "The Lomer edge dislocation by host and by form, and the dislocations of CdTe.", "cell": "A periodic cell of 280 atoms, 9.3 Å long along the line, has two straight dislocations of opposite sign. Each lies 18 Å from the nearest other, and the cell was strained to cancel its mean normal stresses across the line, which leaves shear stresses of up to 0.5 GPa. The two cores are chemically unlike, and can carry opposite charges, which shifts each one's electrostatic potential.", "method": "Plane-wave PAW DFT, at 0 K, with no vibrations or spin–orbit coupling. Every run has a cutoff of 330 eV (the middle of its fade, and below the program's default for many elements), with the DFT code's larger frozen core for Cd and Te, and Gaussian smearing of 0.01 eV. r²SCAN relaxed the structures, at its own lattice. The values in HSE06 and a dielectric-dependent r²SCAN hybrid (13.3% exact exchange, which is 1/ε∞ in r²SCAN) are single points on those. Each supercell's energy follows the DFT code's search for lower electronic states, magnetic ones included. Forces are under 0.005 eV/Å on a 1×1×2 k-mesh that is shifted by a quarter step. The final energies and bands are on Γ-centred meshes, of 1×1×6 in r²SCAN, and 1×1×4 in HSE06 and the dielectric-dependent r²SCAN hybrid.", "search": "Classical potentials, fitted to other crystals of this sort or to this one, relaxed 2848 starts from elasticity, some after heating. DFT relaxed 3 of their low or well-known forms. The learned potential PET-MAD then relaxed 320 random leaps from the lowest, and DFT relaxed 3 of its other forms. Only neutral, stoichiometric cells of this period were tried.", "definition": "Energies are for each Å of one dislocation, as the mean of the two. The excess is over the same atoms in the perfect crystal, and depends on this cell. The core's energy is that less the array's anisotropic elastic energy, such that a lone dipole of width d along x has 2 E_core + 2 K ln(d/b). So it depends on the choice of b as the core's radius. The excess volume is the cell's over the crystal's for the same atoms, at the crystal's length along the line. Forms are compared by the core's energy, with r²SCAN's elastic energies in every method.", "known_errors": "This kind of calculation missed its check against measurements. Only 4 of 11 HSE06 level depths were within a factor of 1.5 (median error 61%), and those of partials in CdTe, ZnSe and GaN, which charge each other in these cells, were 680–850% too deep. r²SCAN matched 9 of 11 imaged forms, no better than guessing, missing AlN's edge and GaN's mixed core. Two spacings in CdTe were 1% and 11% too wide. Energies and bond lengths are unchecked. For the lowest forms of 12 partials and Lomer dislocations, a cell with 1.8 times the atoms changed the core's energy by 0.005 eV/Å (2%) on average, and the array's HSE06 gap by 0.05 eV (5%). Split and metallic cores can change several times as much. In 19 random cases, twice as many leaps from another seed found a lower form twice, by up to 0.015 eV/Å (4%), and once missed the first search's, by 0.07 eV/Å (12%). In 58 tests of r²SCAN, PBEsol and RPBE on small cells, these settings gave forces within 0.5% of those at 600 eV with the default cores.", "doubts": ["Some of these results are doubtful; see the notes after them."], "excess_energy_eV_per_ang": {"r²SCAN": 0.749, "HSE06": 0.774, "dielectric-dependent r²SCAN hybrid": 0.789}, "in_r²SCAN": {"core_energy_eV_per_ang": 0.348, "elastic_energy_eV_per_ang": 0.401, "prefactor_K_eV_per_ang": 0.25, "excess_volume_ang3_per_ang": 2.9, "crystal": {"lattice_ang": {"a": 6.558}, "stiffness_GPa": {"C11": 52, "C12": 35, "C44": 20}}}, "forms": {"energy_over_r²SCAN's_lowest_form_eV_per_ang": {"another bonding, which relaxed from the start '5/7 ring' (rings as seen along the line)": {"r²SCAN": 0.0, "HSE06": 0.0, "dielectric-dependent r²SCAN hybrid": 0.0}, "another bonding, which relaxed from the start '6/8 ring' (rings as seen along the line)": {"r²SCAN": 0.06}}, "caution": "Some of these results are doubtful; see the notes after them.", "notes_on_the_results": {"caution": ["The forms' two cores ended from 23 to 28 Å apart along x. The elastic term makes up for that only roughly: one 60° core of Si differed by 0.06 eV/Å (18%) between 17 and 21 Å."]}}, "Kohn_Sham_levels": {"about": "In eV above the perfect crystal's valence edge, as the potential at the atoms farthest from the cores places it, and at the mesh's k-points. They include the shifts from the array's strain. Where has_gap is false, bands overlap or are partly filled. bands has up to four filled and four empty ones that reach into the gap (in a magnetic cell each is one spin's), each as its lowest and highest level, its filling, and at its end nearest mid-gap its shares within 2.3 bonds of the Cd core and the Te core (where an even spread gives 0.11).", "r²SCAN": {"crystal's_gap": 1.17, "highest_filled_level": 0.4, "lowest_empty_level": 0.4, "has_gap": false, "sum_of_the_moments'_sizes_muB": 1.78}, "HSE06": {"crystal's_gap": 1.52, "highest_filled_level": 0.42, "lowest_empty_level": 0.56, "has_gap": true, "sum_of_the_moments'_sizes_muB": 1.83, "bands": [[0.17, 0.32, 1.0, 0.0, 0.85], [0.18, 0.3, 1.0, 0.0, 0.85], [0.33, 0.4, 1.0, 0.0, 0.72], [0.38, 0.42, 1.0, 0.0, 0.74], [0.56, 0.61, 0.0, 0.01, 0.73], [0.74, 0.87, 0.0, 0.73, 0.01], [1.32, 1.94, 0.0, 0.32, 0.06], [1.37, 1.94, 0.0, 0.4, 0.06]]}, "dielectric-dependent r²SCAN hybrid": {"crystal's_gap": 1.82, "highest_filled_level": 0.43, "lowest_empty_level": 0.78, "has_gap": true, "sum_of_the_moments'_sizes_muB": 1.84}}, "structure_in_r²SCAN": {"about": "z is along the line, and y normal to {001}. The atoms nearest to a core are given as element, x, y and z in Å from its middle, and Löwdin charge in e (less the cell's mean). Atoms count as bonded within 1.2 times the crystal's bond, and like ones that share no unlike neighbour within 1.22 times their covalent radii's sum and 1.4 bonds (1.5 if both lack a neighbour). A core is named after the element of most of its oddly bonded atoms.", "cell_ang": [[23.22, -23.15, -2.32], [23.01, 23.15, 2.32], [0.0, 0.0, 9.27]], "Cd core": {"period_ang": 9.27, "in_9.27_ang_of_line": {"rings_of_3_4_5_or_7_atoms": {"4": 4, "5": 1, "7": 3}, "atoms_without_their_four_usual_neighbours": {"Cd bonded to 1 Cd and 3 Te": 2, "Cd bonded to 3 Te": 1, "Te bonded to 5 Cd": 1}}, "shortest_and_longest_bonds_ang": {"Cd–Te": [2.73, 3.12], "Cd–Cd": [3.04, 3.04]}, "least_and_greatest_bond_angle_deg": [71, 174], "least_and_greatest_Voronoi_volume_percent_over_the_crystal's": [-15.5, 23.8], "electron's_potential_energy_around_it_over_the_far_atoms'_eV": -0.17, "atoms": ["Cd 0.11 -0.15 5.71 0.73", "Cd -0.29 0.87 0.76 1.03", "Te -1.27 2.09 7.38 -1.14", "Te -2.50 -1.08 0.34 -1.08", "Te 2.27 1.68 1.80 -1.05", "Te -2.70 -1.01 4.94 -1.04", "Te 2.36 1.69 6.47 -1.03", "Te -1.64 2.46 2.65 -1.15", "Cd 1.40 -2.76 4.83 0.88", "Cd -3.49 0.35 7.35 1.07", "Cd -3.54 0.40 2.58 1.08", "Cd 1.83 -3.54 0.05 1.01", "Cd -1.55 3.86 5.15 1.08", "Cd 2.58 3.33 4.16 1.08", "Cd 2.62 3.36 8.80 1.08", "Te 3.95 -1.67 9.05 -1.08", "Te 4.05 -1.66 4.42 -1.06", "Cd -1.81 3.99 0.28 1.07", "Cd 4.45 -0.07 2.09 1.08", "Cd 4.55 -0.04 6.69 1.08", "Te 0.99 -4.62 2.50 -1.05", "Te 0.98 -4.75 6.94 -1.05", "Te 0.62 5.31 9.23 -1.09"]}, "Te core": {"period_ang": 9.27, "in_9.27_ang_of_line": {"rings_of_3_4_5_or_7_atoms": {}, "atoms_without_their_four_usual_neighbours": {"Cd bonded to 3 Te": 2, "Te bonded to 3 Cd": 6}}, "shortest_and_longest_bonds_ang": {"Cd–Te": [2.72, 3.04]}, "least_and_greatest_bond_angle_deg": [80, 149], "least_and_greatest_Voronoi_volume_percent_over_the_crystal's": [-8.8, 17.4], "electron's_potential_energy_around_it_over_the_far_atoms'_eV": 0.22, "atoms": ["Cd -1.84 -0.34 2.32 1.00", "Te -1.72 -1.12 4.93 -0.94", "Te -1.74 -1.12 8.99 -0.96", "Cd 2.27 -0.49 6.91 1.00", "Te 2.27 -1.22 4.28 -0.90", "Te 2.33 -1.23 0.25 -0.95", "Cd 0.22 -3.06 9.27 1.08", "Cd 0.18 -3.11 4.57 1.08", "Te -2.81 2.00 6.96 -0.96", "Te 3.09 1.91 2.35 -0.87", "Te -3.12 2.21 2.33 -1.10", "Te 3.35 2.14 6.97 -1.09", "Cd 2.65 3.59 0.10 1.06", "Cd 2.68 3.62 4.58 1.06", "Cd -2.63 3.67 9.18 1.06", "Cd -2.63 3.68 4.74 1.06", "Te 0.36 -4.62 6.93 -1.09", "Te 0.29 -4.68 2.28 -1.08", "Cd -3.91 -2.82 4.66 1.08", "Cd -3.92 -2.82 9.26 1.08", "Te 0.06 5.08 0.02 -1.06", "Te 0.07 5.08 4.65 -1.06", "Cd 4.46 -2.92 4.60 1.08", "Cd 4.50 -2.93 9.25 1.08", "Cd -5.33 0.70 6.96 1.07"]}}, "notes_on_the_results": {"doubts": ["In r²SCAN this cell has little or no gap, so its energy and structure may depend on the few k-points along the line, and a hybrid's gap or moments there can be false.", "The 6/8 ring is seen by electron microscopy, 7.2 Å across (Sun et al., 2016), but in r²SCAN that start lost its shape, and the same two Cd columns ended 11% farther apart.", "So whatever happens over about 5 Å from a core may owe more to the cell than to a lone dislocation."]}, "run_times": ["r²SCAN relaxations of a clean dipole's atoms and cell, in the DFT code (280 atoms): 405 s on one H100.", "r²SCAN single point of a clean dipole, with a search for lower electronic states, in the DFT code (280 atoms): 106 s on one H100.", "HSE06 single point of a clean dipole, with a search for lower electronic states, in the DFT code (280 atoms): 89 s on one H100.", "dielectric-dependent r²SCAN hybrid single point of a clean dipole, with a search for lower electronic states, in the DFT code (280 atoms): 123 s on one H100.", "r²SCAN relaxations of a clean dipole's atoms and cell, in the DFT code, 5 runs (280 atoms): 49 to 239 s each on one H200.", "a search for other forms of the cores, with the learned potential PET-MAD, 2 runs (280 atoms): 569 to 636 s each on 16 vCPUs (AMD EPYC).", "r²SCAN single point of the perfect supercell, with a search for lower electronic states, in the DFT code (280 atoms): 26 s on one H200.", "HSE06 single point of the perfect supercell, with a search for lower electronic states, in the DFT code (280 atoms): 43 s on one H200.", "dielectric-dependent r²SCAN hybrid single point of the perfect supercell, with a search for lower electronic states, in the DFT code (280 atoms): 62 s on one H200."]}